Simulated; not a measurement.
{"series": "Core levels after adsorption of the compounds MMe3 on α-cristobalite SiO₂(101) with 2.4 OSiMe₃ and 2.4 OH per nm²", "what_changes": "the central atom M", "about": "These values are gathered from the members' own records, and the series may have further members that aren't given here. A pair of members is compared in the methods that have both. The methods disagree on it if two put it in opposite orders, each by more than any stated margin, and it's otherwise too close to tell if one is within that margin. Signs are counted likewise. A percentage is null where the mean size is within the margin. Agreement between methods doesn't show that they're right.", "quantities": [{"quantity": "shift of the named atom's line from the free molecule's, in eV", "methods_and_checks": ["Plane-wave PAW DFT in VASP 6.6.1, as the difference of total energies with and without a core hole, corrected on a surface for the hole's periodic images. Each functional takes the same structure, which r²SCAN+rVV10 in our DFT code relaxed, mostly from a learned potential's proposal. Each element's binding energies are tied to one measured line, so the functionals' agreement on their size shows little, and it's their changes between members that test them. The runs have a frozen core, and on our test molecules r²SCAN's 2p shifts of Al, Si, P and S were on average 6 to 7% larger than all-electron PySCF's, by up to 0.6 eV, and some metals' were off by as large a share or more. A small shift whose initial- and final-state parts nearly cancel can be off by a larger one. A member with unlike atoms of an element gives the sort that its note names. Unless the quantity names an element, that atom can be of another element from one member to the next, as the one that binds comes first. Outside metals each face has its own zero, its vacuum level, so a change of binding energy between faces includes that of their potentials, and spectra wouldn't show it as it stands. Members can differ in their site and coverage, and their own records have the known errors."], "members": [{"member": "AlMe3", "note": "2p3/2 of Al in AlMe3, bonded to 3 C, and to O of the surface; counted from free AlMe3's Al bonded to 3 C; its sort is unchecked against measurements", "r²SCAN": -2.1, "HSE06": -2.15, "PBEsol": -2.19}, {"member": "GaMe3", "note": "2p3/2 of Ga in GaMe3, bonded to 3 C, and to O of the surface; counted from free GaMe3's Ga bonded to 3 C; its sort is unchecked against measurements", "r²SCAN": -1.86, "HSE06": -1.88, "PBEsol": -1.93}, {"member": "InMe3", "note": "3d5/2 of In in InMe3, bonded to 3 C, and to O of the surface; counted from free InMe3's In bonded to 3 C; its sort is unchecked against measurements", "r²SCAN": -1.8, "HSE06": -1.82, "PBEsol": -1.86}], "agreement": {"margin": 0.1, "all methods": {"on_each_member's_sign": {"agree": 3, "disagree": 0}, "on_each_pair's_order": {"agree": 2, "disagree": 0, "too_close_to_tell": 1}}, "HSE06 against r²SCAN": {"on_each_member's_sign": {"agree": 3, "disagree": 0}, "on_each_pair's_order": {"agree": 2, "disagree": 0, "too_close_to_tell": 1}, "mean_difference": -0.03, "mean_absolute_difference_as_percent_of_the_mean_size": 1.6, "mean_absolute_difference_in_changes_between_members_as_percent_of_their_mean_size": 10.0}, "PBEsol against r²SCAN": {"on_each_member's_sign": {"agree": 3, "disagree": 0}, "on_each_pair's_order": {"agree": 2, "disagree": 0, "too_close_to_tell": 1}, "mean_difference": -0.0733, "mean_absolute_difference_as_percent_of_the_mean_size": 3.8, "mean_absolute_difference_in_changes_between_members_as_percent_of_their_mean_size": 10.0}}}, {"quantity": "C 1s binding energy from the clean face's vacuum level, in eV", "methods_and_checks": ["Plane-wave PAW DFT in VASP 6.6.1, as the difference of total energies with and without a core hole, corrected on a surface for the hole's periodic images. Each functional takes the same structure, which r²SCAN+rVV10 in our DFT code relaxed, mostly from a learned potential's proposal. Each element's binding energies are tied to one measured line, so the functionals' agreement on their size shows little, and it's their changes between members that test them. The runs have a frozen core, and on our test molecules r²SCAN's 2p shifts of Al, Si, P and S were on average 6 to 7% larger than all-electron PySCF's, by up to 0.6 eV, and some metals' were off by as large a share or more. A small shift whose initial- and final-state parts nearly cancel can be off by a larger one. A member with unlike atoms of an element gives the sort that its note names. Unless the quantity names an element, that atom can be of another element from one member to the next, as the one that binds comes first. Outside metals each face has its own zero, its vacuum level, so a change of binding energy between faces includes that of their potentials, and spectra wouldn't show it as it stands. Members can differ in their site and coverage, and their own records have the known errors."], "members": [{"member": "AlMe3", "note": "1s of C in AlMe3, bonded to 3 H and Al; its sort is unchecked against measurements", "r²SCAN": 287.68, "HSE06": 287.7, "PBEsol": 287.74}, {"member": "GaMe3", "note": "1s of C in GaMe3, bonded to 3 H and Ga; its sort is unchecked against measurements", "r²SCAN": 288.08, "HSE06": 288.09, "PBEsol": 288.14}, {"member": "InMe3", "note": "1s of C in InMe3, bonded to 3 H and In; its sort is unchecked against measurements", "r²SCAN": 287.91, "HSE06": 287.92, "PBEsol": 287.98}], "agreement": {"margin": 0.1, "all methods": {"on_each_member's_sign": {"agree": 3, "disagree": 0}, "on_each_pair's_order": {"agree": 3, "disagree": 0}}, "HSE06 against r²SCAN": {"on_each_member's_sign": {"agree": 3, "disagree": 0}, "on_each_pair's_order": {"agree": 3, "disagree": 0}, "mean_difference": 0.0133, "mean_absolute_difference_as_percent_of_the_mean_size": 0.0, "mean_absolute_difference_in_changes_between_members_as_percent_of_their_mean_size": 2.5}, "PBEsol against r²SCAN": {"on_each_member's_sign": {"agree": 3, "disagree": 0}, "on_each_pair's_order": {"agree": 3, "disagree": 0}, "mean_difference": 0.0633, "mean_absolute_difference_as_percent_of_the_mean_size": 0.0, "mean_absolute_difference_in_changes_between_members_as_percent_of_their_mean_size": 2.5}}}, {"quantity": "shift from the substrate's own line, of a surface atom that the species has changed, in eV", "methods_and_checks": ["Plane-wave PAW DFT in VASP 6.6.1, as the difference of total energies with and without a core hole, corrected on a surface for the hole's periodic images. Each functional takes the same structure, which r²SCAN+rVV10 in our DFT code relaxed, mostly from a learned potential's proposal. Each element's binding energies are tied to one measured line, so the functionals' agreement on their size shows little, and it's their changes between members that test them. The runs have a frozen core, and on our test molecules r²SCAN's 2p shifts of Al, Si, P and S were on average 6 to 7% larger than all-electron PySCF's, by up to 0.6 eV, and some metals' were off by as large a share or more. A small shift whose initial- and final-state parts nearly cancel can be off by a larger one. A member with unlike atoms of an element gives the sort that its note names. Unless the quantity names an element, that atom can be of another element from one member to the next, as the one that binds comes first. Outside metals each face has its own zero, its vacuum level, so a change of binding energy between faces includes that of their potentials, and spectra wouldn't show it as it stands. Members can differ in their site and coverage, and their own records have the known errors."], "members": [{"member": "AlMe3", "note": "1s of surface O bonded to H and Si, and to Al of the species; its sort is unchecked against measurements", "r²SCAN": 1.62, "HSE06": 1.61, "PBEsol": 1.51}, {"member": "GaMe3", "note": "1s of surface O bonded to H and Si, and to Ga of the species; its sort is unchecked against measurements", "r²SCAN": 1.05, "HSE06": 1.05, "PBEsol": 0.97}, {"member": "InMe3", "note": "1s of surface O bonded to H and Si, and to In of the species; its sort is unchecked against measurements", "r²SCAN": 0.97, "HSE06": 0.96, "PBEsol": 0.89}], "agreement": {"margin": 0.1, "all methods": {"on_each_member's_sign": {"agree": 3, "disagree": 0}, "on_each_pair's_order": {"agree": 2, "disagree": 0, "too_close_to_tell": 1}}, "HSE06 against r²SCAN": {"on_each_member's_sign": {"agree": 3, "disagree": 0}, "on_each_pair's_order": {"agree": 2, "disagree": 0, "too_close_to_tell": 1}, "mean_difference": -0.00667, "mean_absolute_difference_as_percent_of_the_mean_size": 0.5, "mean_absolute_difference_in_changes_between_members_as_percent_of_their_mean_size": 1.5}, "PBEsol against r²SCAN": {"on_each_member's_sign": {"agree": 3, "disagree": 0}, "on_each_pair's_order": {"agree": 2, "disagree": 0, "too_close_to_tell": 1}, "mean_difference": -0.09, "mean_absolute_difference_as_percent_of_the_mean_size": 7.4, "mean_absolute_difference_in_changes_between_members_as_percent_of_their_mean_size": 4.6}}}]}